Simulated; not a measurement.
{"formula": "AgPtCl6", "space_group": "C2/c", "property": "electric field gradients and quadrupole couplings", "method": {"name": "r²SCAN+rVV10", "program": "dft", "known_error": "In our tests on 74 crystals, none a known magnet or with a U, 83 quadrupole couplings lay typically 10% from the measured ones, but small ones can be far off, and in four salts with nearly degenerate d orbitals Fe's Mössbauer splittings were mostly 1.6 to 3 times too large."}, "notes": ["The gradients are for atoms at rest. Vzz is the tensor's principal value of largest size. A coupling is the size of eQVzz/h, for the isotope's tabulated quadrupole moment Q (Stone, IAEA, INDC(NDS)-0833, 2021). A site's number counts its element's sites in the structure's order.", "Spin–orbit coupling is left out, which can move the gradients at and beside Pt. In our tests it moved some heavy elements' by next to nothing, and Bi's in Bi₂Se₃ by over half.", "The gradients are those of the magnetic state, whose order, uneven filling of the orbitals or slight distortion can give a site a gradient or an asymmetry that the structure's symmetry forbids. Where it makes a site's atoms differ, the largest is given. An NQR line leaves out the hyperfine field of that order, which would split it.", "The remaining notes are on the crystal's structure and ground state.", "Without a U, r²SCAN+rVV10 can turn an insulating oxide or halide with moments into a metal.", "r²SCAN+rVV10 can give a metal moments that are too large, or that the real one lacks, and can choose the wrong order."], "caution": "Some of these results are doubtful; see the notes after them.", "values": {"sites": {"Ag": {"Vzz_1e21_V_per_m2": 13.1, "asymmetry": 0.04}, "Pt": {"Vzz_1e21_V_per_m2": null}, "Cl1": {"Vzz_1e21_V_per_m2": 27.1, "asymmetry": 0.44, "Vzz_axis": "towards a neighbouring Pt", "isotope": "35Cl", "quadrupole_coupling_size_MHz": 53.6, "highest_NQR_line_MHz": 27.6}, "Cl2": {"Vzz_1e21_V_per_m2": -22.3, "asymmetry": 0.76, "Vzz_axis": "at 90° to its shortest bond (to Pt)", "isotope": "35Cl", "quadrupole_coupling_size_MHz": 44.1, "highest_NQR_line_MHz": 24.1}, "Cl3": {"Vzz_1e21_V_per_m2": 24.9, "asymmetry": 0.51, "Vzz_axis": "towards a neighbouring Pt", "isotope": "35Cl", "quadrupole_coupling_size_MHz": 49.1, "highest_NQR_line_MHz": 25.6}}}, "structure": {"cell": {"a": 6.218, "b": 11.08, "c": 11.133, "beta": 92.28}, "sites": [["Ag", "4e", 0, 0.001, 0.25], ["Pt", "4e", 0, 0.6638, 0.25], ["Cl", "8f", 0.1531, 0.1901, 0.6327], ["Cl", "8f", 0.1565, 0.4863, 0.6323], ["Cl", "8f", 0.197, 0.163, 0.1197]], "relaxed_in": "r²SCAN+rVV10", "starting_structure": "a guess, made by putting other elements into another crystal's structure, and relaxing or resizing it with learned potentials"}, "ground_state": {"method": "r²SCAN+rVV10", "program": "dft", "energy_above_hull_meV_per_atom": 0, "magnetic_order": "antiferromagnetic"}, "notes_on_the_results": {"notes": ["In 10²¹ V/m², Vzz comes out as −4.49 (asymmetry 0.03) at Pt. That isn't given as a value, since it's what is left of large parts that cancel, on which our codes have disagreed.", "By Löwdin's projections, Cl1's p orbital along the axis of Vzz holds 1.49 electrons, and the two across it 1.92 each on average; Cl2's p orbital along the axis of Vzz holds 1.99 electrons, and the two across it 1.65 each on average; Cl3's p orbital along the axis of Vzz holds 1.51 electrons, and the two across it 1.92 each on average. These counts move charge from anions to cations, so they compare only between sites with like neighbours, and to about 0.03 electron. In our tests such counts followed large changes of a gradient, but not always those of about 10%.", "At Ag, a coarser mesh of k-points may change the gradient by up to a quarter, or by 0.04 × 10²¹ V/m² where it is small.", "The remaining notes are on the crystal's structure and ground state.", "The crystal's relaxation began in space group P-31c with 16 atoms in the primitive cell, and didn't keep that symmetry.", "Against the structure on which the magnetic orders were first compared, the lowest one's relaxation strains the crystal by up to 2.8% and shifts atoms by up to 0.11 Å.", "The ground state's Fermi level lies about 0.2 eV below a gap of about 1.4 eV, with 4 holes between them for every 32 atoms."]}, "run_times": {"this_property": ["r²SCAN+rVV10 single point with electric field gradients, 2 runs (32 atoms, spin-polarised): 68 s (72 k-points) and 72 s (144 k-points) on 16 vCPUs (AMD EPYC).", "r²SCAN+rVV10 single point (32 atoms, 192 k-points, spin-polarised): 1.9 min on 16 vCPUs (AMD EPYC).", "Together these used 67 vCPU-minutes."]}}